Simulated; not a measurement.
{"formula": "La2O2(SeO4)", "space_group": "C2/c", "property": "refractive index and optical absorption", "method": {"name": "r²SCAN by independent particles, moved to HSE06's gap, without excitons, local fields, phonons or spin–orbit coupling", "program": "dft", "known_error": "In our tests on 54 crystals with direct gaps over 1.2 eV, it missed the refractive index measured below the gap by 3% on average, while Abbe numbers were about a quarter too high, and absorption near the edge was often only half the measured."}, "notes": ["r²SCAN misplaces the f levels of La, so the transitions from or to them are unreliable.", "The remaining notes are on the crystal's structure and ground state.", "The gap in r²SCAN is typically 20 to 30% too narrow, by our tests."], "structure": {"cell": {"a": 14.557, "b": 4.386, "c": 8.491, "beta": 107.18}, "sites": [["La", "8f", 0.1708, 0.0065, 0.0853], ["Se", "4e", 0, 0.4542, 0.25], ["O", "8f", 0.001, 0.2301, 0.4067], ["O", "8f", 0.0985, 0.3397, 0.7982], ["O", "8f", 0.2463, 0.4811, 0.6232]], "relaxed_in": "r²SCAN", "starting_structure": "a calculated one from the Open Quantum Materials Database"}, "values": {"refractive_index_at_long_wavelengths": 1.93, "electronic_permittivity": 3.71, "refractive_index_at_589_nm": 1.96, "refractive_index_at_589_nm_by_polarisation": {"perpendicular to the bc plane": 1.94, "along c": 1.96, "along b": 1.97}, "birefringence_at_long_wavelengths": 0.024, "birefringence_at_589_nm": 0.025, "abbe_number": 44, "onset_of_direct_absorption_at_1_per_μm_eV": 5.43, "onset_above_band_gap_eV": 0.2, "onset_of_direct_absorption_at_10_per_μm_eV": 5.83, "direct_absorption_at_589_nm_per_μm": 0, "efficiency_of_an_ideal_solar_cell_0.5_μm_thick_by_direct_absorption_percent": 0.0}, "ground_state": {"method": "r²SCAN", "program": "dft", "energy_above_hull_meV_per_atom": 0, "magnetic_order": "none"}, "notes_on_the_results": {"notes": ["Every transition is moved up by 1.13 eV, which makes the least direct gap 5.40 eV, as in HSE06. The band gap in HSE06 is 5.24 eV, and without phonons nothing is absorbed between the two.", "The transition across r²SCAN's least direct gap, at Γ, is allowed: its Kane energy 2|p|²/m is 1.66 eV, as a mean over polarisations. That is summed over the 2 transitions within about 0.03 eV of the lowest.", "Some polarisation reaches 1 per μm at 5.41 eV, and at 5.66 eV all of them do, a spread of 0.25 eV. The first polarisation lies along b and the last at 4° from a, 90° apart.", "Up to 12 eV, the mean ε₂, smoothed, has peaks of 3.2 at 6.9 eV, 3.8 at 7.9 eV, 6.2 at 10.2 eV and 5.6 at 11.4 eV.", "The onsets share the error of HSE06's gap. In our tests on crystals other than halides to which it gave 4 to 6 eV, HSE06 missed 14 measured band gaps by 0.4 eV on average, nearly always too narrow, and 28 edges of absorption by as much, either way."]}, "run_times": {"this_property": ["HSE06 single point with band energies (18 atoms, 30 k-points, bands at 7 k-points): 27 s on 16 vCPUs (AMD EPYC).", "r²SCAN single point with independent-particle optics, 2 runs (18 atoms, 80 k-points): 25 s (1 k-point for the optics, 80 empty bands) and 11 min (104 empty bands) on 4 vCPUs (AMD EPYC).", "Together these used 51 vCPU-minutes."]}}